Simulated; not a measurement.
{"formula": "CaLaAgTe3", "space_group": "P2_1/m", "property": "point defect", "of": {"defect": "Y on Ca's site"}, "method": {"name": "r²SCAN+rVV10 supercell at one k-point, searched from several starting structures in PBEsol, corrected for its size, and set against HSE06's band edges", "program": "VASP 6.6.1, with our DFT code for the band edges and the permittivity, and pydefect 0.10.1 for the correction"}, "notes": ["Charges from +1 to −1 were calculated, in a supercell of 48 atoms whose images lie 11.7 Å apart. There, at one mean-value k-point, away from Γ, VASP relaxed ten defect structures with PBEsol, and then, with r²SCAN+rVV10, the best at each charge that the defect held. A relaxation stops, often at its first step in the second functional, once it is predicted to gain under 4 meV more in the first or 8 meV in the second, and that gain is counted. One that runs out of steps may have up to 50 meV left. The size correction (after Kumagai and Oba) uses a static permittivity of 12.6 to 17.5 by axis.", "Only the nearest neighbours are listed, so longer bonds may be left out.", "The remaining notes are on the crystal's structure and ground state.", "r²SCAN+rVV10 puts Cu's and Ag's filled d levels too high, so such a compound's gap is typically 0.6 to 1.1 eV too narrow, and can close.", "With spin–orbit coupling a gap in r²SCAN+rVV10 is usually too narrow, so it needn't be nearer the real one than the gap without."], "caution": "Some of these results are doubtful; see the notes after them.", "structure": {"cell": {"a": 8.944, "b": 4.37, "c": 9.805, "beta": 102.97}, "sites": [["Ag", "2e", 0.0803, 0.25, 0.0794], ["Ca", "2e", 0.6685, 0.25, 0.6651], ["La", "2e", 0.1865, 0.25, 0.7419], ["Te", "2e", 0.0867, 0.25, 0.3697], ["Te", "2e", 0.5815, 0.25, 0.3374], ["Te", "2e", 0.7459, 0.25, 0.9963]], "relaxed_in": "r²SCAN+rVV10", "starting_structure": "a calculated one from the Alexandria database"}, "values": {"host_band_gap_eV": 1.25, "stable_charges": [1, 0], "transition_levels": [{"charges": "+1/0", "above_valence_band_eV": 1.23, "below_conduction_band_eV": 0.02, "kind": "shallow donor"}], "formation_energy_with_fermi_level_at_valence_band_top_eV": {"+1": -0.8, "0": 0.43}, "formation_energy_with_fermi_level_in_mid_gap_eV": -0.17, "growth_for_these_energies": {"favours_the_defect": "most", "chemical_potentials_from_elements_at_0_K_eV": {"Y": -3.68, "Ca": -3.5}, "in_equilibrium_with": ["the phases into which the crystal would decompose, in its place", "solid CaTe from the Materials Project", "solid LaTe₂ from the Materials Project", "solid La₆Te₁₁ from our own calculations", "solid Y₂Te₃ from the Materials Project"]}}, "ground_state": {"method": "r²SCAN+rVV10", "program": "our DFT code", "energy_above_hull_meV_per_atom": 21, "magnetic_order": "none"}, "notes_on_the_results": {"notes": ["Aligned by the mean electrostatic potential, HSE06's valence-band top lies 0.23 eV below r²SCAN+rVV10's, and its conduction-band bottom 0.07 eV above r²SCAN+rVV10's, whose gap is 0.95 eV with the supercell's settings. These values leave out spin–orbit coupling, which narrows the ground state's gap by 0.20 eV. Unless it is said below, a deep level stays put while those edges move, so its depth changes by that edge's shift.", "The level (+1/0) is shallow: no deeper state of its electron was found by a search that began in PBEsol, and a hydrogen-like model with a calculated band mass of 0.41 free-electron masses binds it by roughly 0.025 eV.", "At a charge of +1, it has 6 Te at 3.05 to 3.11 Å and 2 Ag at 3.65 Å, where Ca had 6 Te at 3.12 to 3.17 Å and 2 Ag at 3.68 Å.", "These energies put the crystal 21 meV per atom above its competing phases of other formulas, which is within the functional's error, so it is taken as level with them, which narrows the chemical potentials' range or fixes them.", "Much of the conduction-band bottom lies on La, whose 4f levels r²SCAN+rVV10 misplaces, so the defect's levels are less sure than usual. At a charge of −1 the extra electrons spread widely from each of the search's usual starting structures that settled in PBEsol, whose conduction band lies too low. So four distorted starting structures were relaxed again at a k-point where that band lies 0.46 eV higher. None gave a settled structure with those electrons localised in the gap. A DX centre isn't ruled out.", "With the Fermi level less than 0.80 eV above the valence-band top its energy is below zero, so it would form until it had pushed the Fermi level back."], "on_the_method": {"known_error": "Twenty donors' levels were 0.15 eV from measured ones on average, but the seven deeper than 0.1 eV were 0.4 off and the worst 1.4; formation energies were 0.5 eV off for Schottky and Frenkel pairs, nearly all in halides, and a like calculation of neutral oxygen vacancies was 0.8 eV off."}}, "run_times": {"this_property": ["Our DFT code, r²SCAN single point, 2 runs (12 atoms): 14 s (24 k-points) and 23 s (100 k-points) on 4 vCPUs (AMD EPYC).", "Our DFT code, r²SCAN single point with band energies, 2 runs (12 atoms, 72 k-points): 11 s (bands at 33 k-points) and 19 s (bands at 124 k-points) on 16 vCPUs (AMD EPYC).", "Our DFT code, r²SCAN single point with band energies, 2 runs (12 atoms): 15 s (48 k-points, bands at 4 k-points) and 20 s (72 k-points, bands at 22 k-points) on 4 vCPUs.", "Our DFT code, HSE06 single point with band energies (12 atoms, 48 k-points, bands at 3 k-points): 2.3 min on 32 vCPUs (Intel Xeon).", "Our DFT code, HSE06 single point (12 atoms, 48 k-points): 97 s on 32 vCPUs (Intel Xeon).", "Our DFT code, r²SCAN DFPT Γ-point phonons, permittivity and Born charges with their ground state (12 atoms, 72 k-points, further k-points of its own for the field's response): 1.9 min on 16 vCPUs (AMD EPYC).", "pydefect, finite-size charge corrections, 9 runs: 2 to 3 s each on 4 vCPUs (AMD EPYC), summing to 19 s.", "Its runs, timed or not, include those on the perfect crystal, and any on an element, but not those behind its hull of competing phases."]}}